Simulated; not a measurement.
{"formula": "KFeHBP2O9", "space_group": "P-1", "property": "altermagnetism and spin splitting", "method": {"name": "r²SCAN+U (U = 2.5 eV on Fe)", "program": "dft", "known_error": "Its classing of a given order agreed with a second analysis for all 137 antiferromagnets in our tests, so it is as sure as the calculated order and structure."}, "notes": ["The remaining notes are on the crystal's structure and ground state.", "In our tests on oxides, the gap in r²SCAN with a U missed measured ones by 0.5 eV on average, and was about as often too wide as too narrow.", "r²SCAN+U can choose the wrong magnetic order, or give one to a crystal that really has none."], "values": {"is_altermagnet": false, "largest_spin_moment_within_a_sphere_μB": 4.06}, "structure": {"cell": {"a": 5.168, "b": 8.07, "c": 8.355, "alpha": 87.28, "beta": 80.22, "gamma": 86.6}, "sites": [["K", "2i", 0.2231, 0.3248, 0.1121], ["Fe", "2i", 0.2329, 0.8037, 0.1904], ["H", "2i", 0.035, 0.8411, 0.4947], ["B", "2i", 0.3788, 0.7361, 0.5534], ["P", "2i", 0.2811, 0.9389, 0.8134], ["P", "2i", 0.2998, 0.4207, 0.6982], ["O", "2i", -0.0082, 0.0055, 0.2241], ["O", "2i", 0.05, 0.3578, 0.798], ["O", "2i", 0.2109, 0.811, 0.4412], ["O", "2i", 0.2298, 0.6047, 0.6519], ["O", "2i", 0.2511, 0.8043, 0.9511], ["O", "2i", 0.3711, 0.325, 0.5381], ["O", "2i", 0.4484, 0.8566, 0.6615], ["O", "2i", 0.4332, 0.0826, 0.8515], ["O", "2i", 0.4715, 0.5907, 0.2077]], "relaxed_in": "r²SCAN+U (U = 2.5 eV on Fe)", "starting_structure": "a calculated one from the Materials Project"}, "ground_state": {"method": "r²SCAN+U", "program": "dft", "energy_above_hull_meV_per_atom": 0, "magnetic_order": "antiferromagnetic"}, "notes_on_the_results": {"notes": ["In the calculated order, spins are parallel out to 4.99 Å, and opposed in all of the Fe–Fe pairs at 5.17 Å and in none at 6.22 Å. The real crystal's pattern can be another.", "It isn't an altermagnet, since a translation takes one spin's atoms to the other's, which makes the two spins' bands the same at every k-point. None of the orders that were searched is one."]}}